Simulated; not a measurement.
{"formula": "Sr2CeO4", "space_group": "Pbam", "property": "band gap", "method": {"name": "HSE06, without phonons or spin–orbit coupling, but for the values that name the coupling", "program": "dft", "known_error": "In our three tests on gaps that end in an empty f level, HSE06 without spin–orbit coupling lay 0 to 1.1 eV above the measured optical gap."}, "notes": ["The change that spin–orbit coupling makes to the gap is from HSE06 made self-consistent with it.", "Coordinates of k are in the reciprocal axes of the conventional cell."], "values": {"band_gap_eV": 4.18, "gap_type": "indirect", "valence_top_at": "zone-boundary point k = (0, 0, 0.5)", "conduction_bottom_at": "zone-boundary point k = (0.5, 0.5, 0.5)", "least_direct_gap_eV": 4.27, "least_direct_gap_at": "zone-boundary point k = (0, 0, 0.5)", "band_gap_with_spin_orbit_eV": 4.04, "least_direct_gap_with_spin_orbit_eV": 4.09}, "structure": {"cell": {"a": 6.118, "b": 10.336, "c": 3.617}, "sites": [["Sr", "4g", 0.0637, 0.3207, 0], ["Ce", "2b", 0, 0, 0.5], ["O", "4g", 0.2267, 0.0431, 0], ["O", "4h", 0.1434, 0.8058, 0.5]], "relaxed_in": "r²SCAN", "starting_structure": "a calculated one from the Materials Project"}, "ground_state": {"method": "r²SCAN", "program": "dft", "energy_above_hull_meV_per_atom": 0, "band_gap_eV": 2.54, "magnetic_order": "none"}, "run_times": {"this_property": ["HSE06 single point with band energies, 2 runs (14 atoms): 46 s (48 k-points, bands at 2 k-points) and 91 s (30 k-points, bands at 8 k-points) on 16 vCPUs (AMD EPYC).", "r²SCAN+SOC single point with band energies (14 atoms, 24 k-points, with a search for the band edges over many further k-points): 2.9 min on 16 vCPUs (AMD EPYC).", "HSE06+SOC single point with band energies (14 atoms, 30 k-points, bands at 2 k-points): 5.7 min on 16 vCPUs (AMD EPYC).", "Together these used 2.9 vCPU-hours."]}}